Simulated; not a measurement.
{"property": "how strain changes a hop's barrier", "host": "wurtzite BeO", "formula": "BeO", "defect": "an interstitial Zn", "symbol": "Zn_i", "method": "Plane-wave PAW DFT, in a supercell of 224 sites with one k-point away from Γ, Gaussian smearing of 0.01 eV and no symmetry, at 0 K and without vibrations, dispersion or spin–orbit coupling. The starts are the lowest form and the highest saddle of the lowest path for long-range travel that a search with elastic bands had found in r²SCAN, without strain and with an older build. r²SCAN relaxed the atoms to 0.005 eV/Å without strain, and to 0.01 at each strain of the series. The saddle, to twice those forces, came from a minimum-mode search that tested its curvature and order once but not its ends, and was mostly followed by relaxations across that mode and our own Newton steps along it. HSE06 and PBEsol each moved the atoms again, without strain. Each method has its own lattice and elastic constants, and its cutoff's middle is 570 eV in r²SCAN, 510 eV in HSE06 and 510 eV in PBEsol. Each relaxed cell was searched for lower electronic states. A strained one starts from the unstrained structure and magnetic order, so another form may come lower under strain. Dipoles come from the stress less the perfect supercell's, averaged over the defect's own symmetry.", "known_error": "This kind missed its check against measurements. The main methods missed five measured migration volumes, all small, by 93% of their mean size on average. Only one was in a host with a gap, germanium, where r²SCAN has the right sign but over twice the size. No saddle's anisotropy was checked. A migration volume can depend on the supercell's size, mostly in oxides and Ge. In r²SCAN a larger supercell changed 13 of 77 migration volumes by over 10% and 0.5 Å³, with a median of 19% among those. Ten of them were among the 32 in oxides, and two among the five in Ge.", "definitions": "Strain and stress are positive in tension. The conventional cell's a lies along x and its b in the plane of x and y, and tensors are listed as xx, yy, zz, yz, xz and xy. The elastic dipole is minus the formation energy's slope in the strain, with the atoms' chemical potentials fixed. The relaxation volume is that energy's slope in the pressure, where 1 Å³ is 6.24 meV/GPa. It's the crystal's change of volume at a fixed number of sites. An atom's listed neighbours are only its nearest, and may leave out bonds that are over about a tenth longer. The barrier is the saddle's energy over the lowest form's, which needn't lie beside it, and leaves out the defect's formation. The migration dipole is the saddle's less the mean over the lowest form's orientations, and a positive migration volume means that pressure raises the barrier. Under biaxial strain the crystal is a film on the named plane with a free face, and under uniaxial stress a bar along the named direction with free sides, both by linear elasticity. Slopes are for the printed orientation under each equivalent plane or direction. The series takes at each sign the one that lowers the energy most, as if the defect could turn, and does so for the form and the saddle separately, so it gives the easiest copy of this hop, which needn't be enough for long-range travel. The barrier's slopes hold only while a strain splits the lowest form's orientations by less than kT.", "notes": ["In its lowest form the added Zn has taken a site of Be, and the lattice nearby has made room for the Be that it ousted.", "Another path's top lay within 0.15 eV of this saddle, and could come lower under strain.", "This charge needn't be the stable one at a given Fermi level.", "Without strain, one such path runs only within one plane, or any equivalent one, and the search found none as low that spreads further.", "At a biaxial strain of -2% in r²SCAN, the saddle may have changed its form, as an atom moved 0.40 Å."], "host_crystal": {"space_group": "P6_3mc", "a_b_c_Å": {"r²SCAN": [2.691, 2.691, 4.371], "HSE06": [2.684, 2.684, 4.357], "PBEsol": [2.692, 2.692, 4.371]}, "volume_per_atom_Å3": {"r²SCAN": 6.85, "HSE06": 6.8, "PBEsol": 6.86}, "bulk_modulus_GPa": {"r²SCAN": 225, "HSE06": 228, "PBEsol": 217}, "elastic_constants_in_r²SCAN_GPa": {"C11": 462, "C12": 125, "C13": 87, "C33": 501, "C44": 149, "C66": 168}, "band_gap_eV": {"r²SCAN": 8.56, "HSE06": 9.65, "PBEsol": 7.52}, "gap_under_pressure_meV_per_GPa": {"r²SCAN": 49.3, "HSE06": 50.0, "PBEsol": 48.1}}, "lowest_form": {"charge": 0, "net_spin_μB": 0, "structure_in_r²SCAN": {"point_group_within_0.1_Å": "m", "in_words": "One Zn has 3 O at 1.89 to 1.99 Å and 1 Be at 2.01 Å, and lies 0.27 Å from a site of Be, which in the perfect crystal has 4 neighbours at a mean 1.65 Å. One Be lies between the sites, with 3 O at 1.61 Å, 5 Be at 2.00 to 2.11 Å and 1 Zn at 2.01 Å. One O has 4 Be at 1.61 to 1.64 Å, and lies 0.47 Å from a site of O, which in the perfect crystal has 4 neighbours at a mean 1.65 Å. The host's other largest moves are O by 0.51 Å and O by 0.50 Å.", "nearest_atoms_Å": ["Zn -0.35 -0.20 -1.29", "Be 0.78 0.45 0.24", "O -0.42 -0.25 1.05", "O 2.15 -0.25 0.72", "O 0.86 1.99 0.73", "Be -1.83 -1.06 1.20", "Be 0.87 -1.22 1.34", "Be -0.62 1.35 1.35", "O -1.96 -1.14 -1.67", "O 1.14 -1.36 -1.89", "O -0.61 1.67 -1.90", "Be 2.32 1.34 1.27", "Be 0.82 1.95 -1.24", "Be 2.10 -0.27 -1.24"]}, "Bader_charges_and_volumes_in_r²SCAN": "Zn +0.27 e and 11.8 Å³; Be +1.36 e and 2.3 Å³; O -1.75 e and 11.4 Å³; the perfect host's Be +1.76 e and 1.4 Å³; the perfect host's O -1.76 e and 12.3 Å³", "elastic_dipole_eV": {"r²SCAN": [21.5, 23.9, 43.4, 0.4, 0.8, -2.1], "HSE06": [22.0, 24.1, 43.9, 0.6, 1.0, -1.8], "PBEsol": [20.9, 23.4, 40.5, 0.4, 0.8, -2.2]}, "relaxation_volume_Å3": {"r²SCAN": 21.1, "HSE06": 21.1, "PBEsol": 20.8}}, "saddle": {"charge": 0, "net_spin_μB": 0, "structure_in_r²SCAN": {"point_group_within_0.1_Å": "1", "in_words": "One Zn lies between the sites, with 1 O at 1.82 Å, 1 Be at 1.94 Å, 2 O at 2.03 to 2.10 Å and 4 Be at 2.10 to 2.23 Å. One O lies between the sites, with 4 Be at 1.58 to 1.83 Å and 1 Zn at 1.82 Å. A site of O, which in the perfect crystal has 4 neighbours at a mean 1.65 Å, is empty, with 3 Be at 1.77 to 1.91 Å and 1 Be at 2.32 Å from its middle. The host's other largest moves are Be by 0.67 Å, O by 0.42 Å, Be by 0.38 Å and O by 0.36 Å.", "nearest_atoms_Å": ["O -0.31 -0.21 0.76", "Zn 0.57 0.40 -0.71", "Be -1.67 -1.00 0.64", "Be 1.14 -1.10 0.75", "Be -0.37 1.52 0.81", "Be -0.29 -0.21 2.59", "Be -0.23 -0.18 -2.37", "O 1.07 2.16 0.17", "O 2.44 -0.20 0.05", "Be 1.04 2.10 -1.99", "Be 2.40 -0.20 -1.85", "O -0.37 1.57 -2.59", "O 1.20 -1.14 -2.53"]}, "Bader_charges_and_volumes_in_r²SCAN": "Zn -0.08 e and 12.4 Å³; O -1.66 e and 10.8 Å³", "elastic_dipole_eV": {"r²SCAN": [21.7, 23.5, 51.0, 0.1, -0.7, -2.3], "HSE06": [22.0, 24.0, 51.9, 0.2, -0.8, -2.4], "PBEsol": [21.5, 22.2, 49.0, 0.3, -0.6, -2.0]}, "relaxation_volume_Å3": {"r²SCAN": 22.9, "HSE06": 23.0, "PBEsol": 22.7}}, "hop": {"largest_moves_between_its_ends": "Zn by (1.3, 0.3, 0.4) Å", "barrier_eV": {"r²SCAN": 1.34, "HSE06": 1.52, "PBEsol": 1.12}, "migration_dipole_eV": {"r²SCAN": [-1.0, 0.9, 7.7, 0.1, -0.7, -2.3], "HSE06": [-1.0, 0.9, 8.0, 0.2, -0.8, -2.4], "PBEsol": [-0.7, 0.1, 8.5, 0.3, -0.6, -2.0]}, "migration_volume_Å3": {"r²SCAN": 1.8, "HSE06": 1.9, "PBEsol": 1.9}, "slopes_of_the_barrier": {"meV_per_%_of_biaxial_strain": {"(0 0 1)": {"r²SCAN": 28, "HSE06": 30, "PBEsol": 38}}, "meV_per_%_of_strain_under_uniaxial_stress": {"[1 0 0]": {"r²SCAN": 22, "HSE06": 23, "PBEsol": 19}, "[1 1 0]": {"r²SCAN": 29, "HSE06": 31, "PBEsol": 34}, "[0 1 0]": {"r²SCAN": -20, "HSE06": -21, "PBEsol": -11}}}, "classical_rates_with_an_assumed_prefactor_of_1e13_per_s": {"at_400_°C": {"log10_of_hops_per_s": {"r²SCAN": 3.0, "HSE06": 1.6, "PBEsol": 4.6}, "factor_at_1_GPa_of_pressure": {"r²SCAN": 0.82, "HSE06": 0.82, "PBEsol": 0.81}, "range_of_the_methods_in_decades": 2.9}}}, "agreement_of_the_methods": "Each of the defect's volumes and slopes has 3 methods. Of the 7 that aren't close to zero, they agree on every sign, and their range is a median 13% of the largest size.", "series_in_r²SCAN": {"hydrostatic_pressure": {"volume_change_%": [-1.5, 0.0, 1.5], "pressure_GPa": [3.47, 0.0, -3.27], "lowest_form": {"change_in_formation_energy_meV": [448, 0, -439], "mean_distance_from_Zn_to_its_3_nearest_O_Å": [1.947, 1.955, 1.964]}, "saddle": {"change_in_formation_energy_meV": [488, 0, -474], "mean_distance_from_Zn_to_its_2_nearest_O_Å": [1.911, 1.926, 1.941]}, "barrier_eV": [1.379, 1.339, 1.303]}, "biaxial_strain_on_(0 0 1)": {"strain_%": [-2.0, -1.0, 0.0, 1.0, 2.0], "stress_GPa": [-12.19, -5.82, 0.0, 5.32, 10.16], "volume_change_per_unit_strain": 1.65, "lowest_form": {"change_in_formation_energy_meV": [562, 292, 0, -313, -646], "mean_distance_from_Zn_to_its_3_nearest_O_Å": [1.916, 1.935, 1.955, 1.979, 2.004]}, "saddle": {"change_in_formation_energy_meV": [543, 269, 0, -282, -565], "mean_distance_from_Zn_to_its_2_nearest_O_Å": [2.014, 1.965, 1.926, 1.919, 1.912]}, "barrier_eV": [1.32, 1.316, 1.339, 1.37, 1.42]}, "uniaxial_stress_along_[1 0 0]_unless_another_is_named": {"strain_%": [-1.0, 0.0, 1.0], "stress_GPa": [-4.33, 0.0, 4.08], "volume_change_per_unit_strain": 0.62, "lowest_form": {"direction": ["[1 0 0]", null, "[0 1 0]"], "change_in_formation_energy_meV": [95, 0, -149], "mean_distance_from_Zn_to_its_3_nearest_O_Å": [1.949, 1.955, 1.966]}, "saddle": {"direction": ["[1 1 0]", null, "[0 1 0]"], "change_in_formation_energy_meV": [82, 0, -138], "mean_distance_from_Zn_to_its_2_nearest_O_Å": [1.932, 1.926, 1.919]}, "barrier_eV": [1.325, 1.339, 1.35]}}, "run_times": ["r²SCAN relaxation and search for lower states of the perfect supercell, in the DFT code (224 atoms): 176 s on 8 vCPUs (AMD EPYC).", "r²SCAN relaxation and search for lower states, in the DFT code (225 atoms): 181 s on 8 vCPUs (AMD EPYC 9755).", "r²SCAN relaxations and searches for lower states under strain of the perfect supercell, in the DFT code, 5 runs (224 atoms): 192 to 613 s each on 8 vCPUs (AMD EPYC).", "r²SCAN relaxations and searches for lower states under strain, in the DFT code (225 atoms): 1,333 s on 8 vCPUs (AMD EPYC 9755).", "r²SCAN saddle search and search for lower states, in the DFT code (225 atoms): 630 s on 8 vCPUs (AMD EPYC 9755).", "r²SCAN saddle searches and searches for lower states under strain, in the DFT code (225 atoms): 3,727 s on 8 vCPUs (AMD EPYC 9755).", "HSE06 relaxation and search for lower states of the perfect supercell, in the DFT code (224 atoms): 24 s on one H200.", "HSE06 relaxation and search for lower states, in the DFT code (225 atoms): 35 s on one H100.", "HSE06 saddle search and search for lower states, in the DFT code (225 atoms): 29 s on one H100.", "PBEsol relaxation and search for lower states of the perfect supercell, in the DFT code (224 atoms): 72 s on 8 vCPUs (AMD EPYC).", "PBEsol relaxation and search for lower states, in the DFT code (225 atoms): 136 s on 8 vCPUs (AMD EPYC 9755).", "PBEsol saddle search and search for lower states, in the DFT code (225 atoms): 173 s on 8 vCPUs (AMD EPYC 9755)."]}